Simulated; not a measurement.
{"formula": "TiS", "space_group": "I4_1md", "property": "plasma frequency and Fermi velocity", "method": {"name": "r²SCAN", "program": "The DFT code and BoltzTraP2 26.3.1", "known_error": "In our tests on 28 metals, its plasma frequencies missed the measured ones by 13% in the median and were mostly too high, most of all in the magnets Fe and FeSn, at 1.7 and 2.6 times the measured."}, "notes": ["BoltzTraP2 interpolated the bands from 14850 irreducible k-points. The sums over the Fermi surface are at 300 K, without spin–orbit coupling. The plasma frequency is Drude's, unscreened. All electrons are taken to have one mean free path λ, which isn't calculated. Correlations that make electrons heavier are left out."], "caution": "Some of these results are doubtful; see the notes after them.", "values": {"plasma_frequency_eV": 0.78, "rms_fermi_velocity_1e5_m_per_s": 2.88, "resistivity_times_mean_free_path_1e-16_ohm_m2": 255, "lowest_plasma_frequency_eV": 0.44, "highest_plasma_frequency_eV": 0.9, "resistivity_times_mean_free_path_along_best_axis_1e-16_ohm_m2": 196, "resistivity_times_mean_free_path_along_worst_axis_1e-16_ohm_m2": 649}, "structure": {"cell": {"a": 3.23, "c": 11.348}, "sites": [["Ti", "4a", 0, 0, 0], ["S", "4a", 0, 0, 0.416]], "relaxed_in": "r²SCAN", "starting_structure": "a calculated one from the Alexandria database"}, "ground_state": {"method": "r²SCAN", "program": "dft", "energy_above_hull_meV_per_atom": 9, "magnetic_order": "none"}, "notes_on_the_results": {"notes": ["The plasma frequency is 0.90 eV in the ab plane and 0.44 along c, with a root mean square of 0.78. On their own k-mesh, these sums have 0.041 states per eV and atom at the Fermi level.", "The resistivity times λ is 196 × 10⁻¹⁶ Ω m² in the ab plane and 649 along c, with a harmonic mean of 255.", "In this method it has few carriers, whose number rests on a slight overlap of the bands, so these figures are only rough.", "The remaining notes are on the crystal's structure and ground state.", "The crystal lies 9 meV per atom above another structure of this formula, one from the Materials Project in space group P-6m2.", "The ground state's bands, in r²SCAN, touch or overlap only slightly, and that functional can close a real gap."]}, "run_times": {"this_property": ["r²SCAN single point with band energies, 8 runs (4 atoms, 800 k-points): from 9 s (bands at 320 k-points) to 19 s (bands at 759 k-points) on 4 vCPUs (AMD EPYC), summing to 1.7 min.", "r²SCAN single point with band energies, 7 runs (4 atoms, 800 k-points): from 12 s (bands at 1,885 k-points) to 21 s (bands at 3,712 k-points) on 16 vCPUs (AMD EPYC), summing to 2.0 min.", "BoltzTraP2, band interpolation and Boltzmann transport, 4 runs (4 atoms, 3 bands): from 3 s (117 irreducible k-points) to 25 s (1,885 irreducible k-points) on 4 vCPUs, summing to 36 s.", "BoltzTraP2, band interpolation and Boltzmann transport, 2 runs (4 atoms, 3 bands): 3.2 min (5,397 irreducible k-points) and 22 min (14,850 irreducible k-points) on 32 vCPUs.", "Together these used 14 vCPU-hours."]}}